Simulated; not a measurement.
{"subject": "Diffusion of one Zr adatom on bare ZrN(100)", "series": ["Adatoms on bare ZrN(100), in which the adatom changes", "Zr adatoms on bare faces of compounds and semiconductors, in which the substrate changes"], "substrate": "The cell has Zr₃₆N₃₆ and one adatom, in 9.71 × 9.71 Å at 90°, and is 22.4 Å high. The slab was cut from the bulk crystal, with 4 atomic layers. The lowest 2 are held at the bulk's places. Its lattice constants are r²SCAN+rVV10's. The clean slab was relaxed in each semilocal method, also from one random shake, which found nothing lower by over 0.02 eV.", "method": {"r²SCAN+rVV10": "Plane-wave PAW in the DFT code, with a cutoff of 510 eV (the middle of a smooth one), 3 × 3 k-points centred on Γ, Gaussian smearing of 0.15 eV extrapolated to zero, and a dipole correction. Spin is collinear, with a free moment. Each site and saddle is converged to 0.03 eV/Å on DFT's own forces, and each saddle's DFT curvature along its path is negative or nearly zero, unless a doubt says otherwise. Forces had an SCF tolerance of 1e-6 eV an atom, which is looser than the default. Each energy had the default, and the program's search for lower electronic states.", "rev-vdW-DF2": "Converged in the same way in the same cell, with a cutoff of 510 eV. Its points began at r²SCAN+rVV10's, and it had no search of its own for other sites or paths.", "RPBE": "Converged in the same way in the same cell, with a cutoff of 510 eV. Its points began at r²SCAN+rVV10's, and it had no search of its own for other sites or paths.", "search": "The learned potential PET-MAD-S v1.6.0 and then PET-OMat-S v1.0.0, corrected to this case's 14 r²SCAN+rVV10 points, proposed the structures. From 6 unlike places it found 2 sites and traced 1 path between sites. Exchange with the surface's atoms isn't covered. Every energy here is DFT's, but which sites a saddle joins, and the stability of each point in other directions, rest on that corrected potential.", "left_out": "The energies have no zero-point or thermal part, and no spin–orbit coupling. The cell is neutral, and the surface has no defects but those named."}, "known_errors": ["Against 87 measured barriers on flat faces, mostly of metals, r²SCAN+rVV10's median error is 26% (0.08 eV), more often too high than too low, which misses our mark of 20%. Between cases that share an adatom or a substrate and differ by over 0.1 eV, it has the right order in 169 of 186 pairs, with a mean error of 47% of the mean difference. The measurements have errors too, and those of different laboratories sometimes differ severalfold. Only 9 of them aren't on metals (Ge(001), Si(001), TiO2(110), graphene), and there the median error is 31% (0.09 eV), or 26% in PBEsol.", "Against 26 measured adsorption energies of metal atoms, nearly all on metals, r²SCAN+rVV10's median error is 26% (0.53 eV; always guessing the measured median gives 15%), and it binds too strongly in 21. That misses our mark of 10%.", "A harder search from other starts, begun on another potential, was made for 19 random cases of this sort (4 slower ones, on the less symmetric faces above all, had not ended, and may do worse). It changed 1 of 18 barriers by over 0.03 eV (+0.12 eV), and 3 more had a value in only one of the searches. Rearranged structures are only met by chance, and it met one over 0.1 eV below the usual search's lowest in 4 of those cases. In one its lowest site was 0.1 eV (3%) lower.", "Thicker or wider slabs of this sort weren't tried with an adatom."], "meanings": "An adsorption energy is from the clean slab and the free atom, and is negative where the atom binds. A barrier for hopping is the highest saddle on the lowest route that was found from the adatom's lowest site to a copy of it, less that site's energy. A structure counts as rearranged, and not as a site, if an atom of the slab has left its place, or if the adatom lies over 2 Å below where it would touch the slab from above (by covalent radii).", "doubts": ["Some of these results are doubtful; see the notes after them."], "energies_eV": {"barrier for hopping, in the easiest direction": {"r²SCAN+rVV10": 1.016, "rev-vdW-DF2": 0.76, "RPBE": 0.864}, "adsorption energy": {"r²SCAN+rVV10": -3.917, "rev-vdW-DF2": -4.236, "RPBE": -3.423}}, "agreement_between_methods": ["The barrier for hopping spans 0.256 eV among these 3 methods, or 29% of their mean size.", "The adsorption energy spans 0.813 eV among these 3 methods, or 21% of their mean size.", "They agree on the sign of each energy that more than one of them gives."], "rates_per_second": {"about": "At 25, 100, 250 and 400 °C, for crossing one copy of that saddle from the site that its barrier counts from, by transition-state theory with no tunnelling or recrossing. Every method takes r²SCAN+rVV10's prefactors, which treat the adatom alone, on a held slab, as a quantum harmonic oscillator. The prefactors haven't been checked against measurements, and an error of 0.1 eV in a barrier changes a rate 49-fold at 25 °C and 5.6-fold at 400 °C.", "hopping, in the easiest direction": {"prefactor": "2.0e12, 2.0e12, 2.0e12, 2.0e12 (from vibrations of 3.0, 3.0 and 6.0 THz at the site, and 4.5 and 6.0 THz across the saddle)", "r²SCAN+rVV10": "1.3e-5, 3.7e-2, 3.2e2, 4.9e4", "rev-vdW-DF2": "2.8e-1, 1.1e2, 9.4e4, 4.0e6", "RPBE": "4.9e-3, 4.2e0, 9.4e3, 6.7e5", "fastest_over_slowest": "2.1e4, 2.9e3, 2.9e2, 83"}}, "routes_in_r²SCAN+rVV10": {"barrier for hopping, in the easiest direction": "Routes of this height span the whole plane. On the corrected potential one of them has 1 move, of 3.2 Å, and advances by (-3.2, 0.0) Å."}, "sites_and_saddles_in_r²SCAN+rVV10": {"lowest site": {"nearest_neighbours_A": "1 N at 2.08, 4 Zr at 3.11", "height_over_the_clean_slab's_outermost_atom_A": 2.02, "most_displaced_atom_of_the_slab": "Zr, by 0.10 Å", "adatom's_Bader_charge_e": 0.14, "adatom's_Hirshfeld_moment_muB": 1.05, "cell's_moment_muB": 2.44, "change_in_the_work_function_eV": 0.26, "atoms_around_the_adatom_A": "Zr 0.00 0.00 0.00; N 0.00 0.00 -2.08; Zr 1.64 -1.64 -2.07; Zr -1.64 -1.64 -2.07; Zr -1.64 1.64 -2.07; Zr 1.64 1.64 -2.07; N 0.00 3.29 -2.10; N 3.29 0.00 -2.10; N 0.00 -3.29 -2.10; N -3.29 0.00 -2.10"}, "saddle of the hop": {"energy_over_the_lowest_site_eV": 1.016, "nearest_neighbours_A": "1 N at 2.16, 1 N at 2.43, 2 Zr at 2.69", "height_over_the_clean_slab's_outermost_atom_A": 1.84, "most_displaced_atom_of_the_slab": "Zr, by 0.19 Å", "adatom's_Bader_charge_e": 0.53, "adatom's_Hirshfeld_moment_muB": 0.0, "change_in_the_work_function_eV": 0.42, "adatom's_rough_share_of_the_motion_along_the_path": 0.87, "atoms_around_the_adatom_A": "Zr 0.00 0.00 0.00; N -1.28 0.00 -1.74; N 1.72 0.00 -1.72; Zr 0.25 -1.81 -1.98; Zr 0.25 1.81 -1.98; Zr -3.03 -1.63 -1.93; Zr -3.03 1.63 -1.93; N -1.42 -3.30 -1.89; N -1.42 3.30 -1.89"}, "other site 1": {"energy_over_the_lowest_site_eV": 1.012, "nearest_neighbours_A": "2 N at 2.25, 2 Zr at 2.67", "height_over_the_clean_slab's_outermost_atom_A": 1.81, "most_displaced_atom_of_the_slab": "Zr, by 0.20 Å", "adatom's_Bader_charge_e": 0.57, "adatom's_Hirshfeld_moment_muB": 0.0, "change_in_the_work_function_eV": 0.38, "atoms_around_the_adatom_A": "Zr 0.00 0.00 0.00; N -1.49 0.00 -1.68; N 1.49 0.00 -1.69; Zr 0.00 -1.82 -1.96; Zr 0.00 1.82 -1.96; Zr -3.25 -1.62 -1.91; Zr -3.25 1.63 -1.91; Zr 3.25 -1.62 -1.91; Zr 3.25 1.63 -1.91; N -1.66 -3.30 -1.86; N 1.66 -3.30 -1.86; N -1.66 3.30 -1.86; N 1.66 3.30 -1.86"}}, "clean_surface": {"work_function_eV": {"r²SCAN+rVV10": 2.27, "rev-vdW-DF2": 2.72, "RPBE": 2.16}, "top_layer's_d_band_centre_from_the_Fermi_level_eV": {"r²SCAN+rVV10": {"Zr": 1.39}}}, "free_atom": {"moment_muB": {"r²SCAN+rVV10": 4.0, "rev-vdW-DF2": 2.0, "RPBE": 2.0}, "note": "Each is that method's lowest state, while the real atom has 2 unpaired electrons (by ASE's table)."}, "notes_on_the_results": {"doubts": ["For the lowest site, saddle of the hop, other site 1 and clean slab, the program warned in r²SCAN+rVV10 that some electron density remains in the middle of the vacuum.", "For the lowest site, saddle of the hop and clean slab, the program warned in rev-vdW-DF2 that some electron density remains in the middle of the vacuum.", "For the lowest site, saddle of the hop and clean slab, the program warned in RPBE that some electron density remains in the middle of the vacuum."]}, "run_times": ["r²SCAN+rVV10 relaxation of a clean slab (72 atoms): 314 s on 16 vCPUs (AMD EPYC).", "search for sites and paths on the learned potential PET-MAD-S v1.6.0 (73 atoms): 74 s on 8 vCPUs (AMD EPYC).", "r²SCAN+rVV10 single points that steer the search in the DFT code, 2 runs (73 atoms): 247 to 392 s each on 16 vCPUs (AMD EPYC).", "search for sites and paths on the learned potential PET-OMat-S v1.0.0, corrected to the DFT points so far, 3 runs (73 atoms): 54 to 127 s each on 8 vCPUs (AMD EPYC, Intel Xeon).", "r²SCAN+rVV10 points that settle a minimum, and its search for lower states, in the DFT code, 2 runs (73 atoms): 513 to 2,933 s each on 16 vCPUs (AMD EPYC).", "r²SCAN+rVV10 points that settle a saddle, and its search for lower states, in the DFT code (73 atoms): 2,677 s on 16 vCPUs (Intel Xeon).", "r²SCAN+rVV10 single point of a clean slab, with the search for lower states, in the DFT code (72 atoms): 300 s on 16 vCPUs (AMD EPYC).", "r²SCAN+rVV10 states of a free atom in the DFT code (1 atoms): 112 s on 8 vCPUs (AMD EPYC).", "r²SCAN+rVV10 single points for the adatom's vibrations in the DFT code, 2 runs (73 atoms): 923 to 1,119 s each on 16 vCPUs (AMD EPYC 9755).", "rev-vdW-DF2 relaxation of a clean slab, 2 runs (72 atoms): 18 to 188 s each on 16 vCPUs (AMD EPYC).", "rev-vdW-DF2 single point of a clean slab, with the search for lower states, in the DFT code (72 atoms): 168 s on 16 vCPUs (AMD EPYC).", "rev-vdW-DF2 states of a free atom in the DFT code (1 atoms): 83 s on 8 vCPUs (AMD EPYC).", "rev-vdW-DF2 points that settle a minimum, and its search for lower states, in the DFT code (73 atoms): 334 s on 16 vCPUs (AMD EPYC).", "rev-vdW-DF2 points that settle a saddle, and its search for lower states, in the DFT code (73 atoms): 844 s on 16 vCPUs (Intel Xeon).", "RPBE relaxation of a clean slab, 2 runs (72 atoms): 15 to 161 s each on 16 vCPUs (AMD EPYC).", "RPBE single point of a clean slab, with the search for lower states, in the DFT code (72 atoms): 232 s on 16 vCPUs (AMD EPYC).", "RPBE states of a free atom in the DFT code (1 atoms): 33 s on 8 vCPUs (AMD EPYC).", "RPBE points that settle a minimum, and its search for lower states, in the DFT code (73 atoms): 654 s on 16 vCPUs (Intel Xeon).", "RPBE points that settle a saddle, and its search for lower states, in the DFT code (73 atoms): 681 s on 16 vCPUs (Intel Xeon)."]}